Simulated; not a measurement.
{"formula": "Sc2Pd2Al", "space_group": "C2/c", "property": "Bader charges", "method": {"name": "r²SCAN, with Bader's analysis of the density", "program": "our DFT code", "known_error": "In our tests on over 100 crystals, our DFT code's and VASP's mean charges of an element differed by 0.01 e in the median, and by about 0.3 e at most, in perchlorates, where our DFT code's match a calculation with all the electrons."}, "notes": ["A Bader charge is not an oxidation state: in a salt it's usually smaller, and in an alloy it also counts how the atoms share the space.", "Our own script averages the atoms' charges, and gives any maximum of the density on a bond between two like atoms of a non-metal or metalloid to those atoms.", "Electrons between the atoms, as in an electride, count as an atom's unless the density has a maximum there."], "structure": {"cell": {"a": 9.59, "b": 5.191, "c": 7.584, "beta": 105.41}, "sites": [["Sc", "8f", 0.1523, 0.156, 0.1498], ["Pd", "8f", 0.1278, 0.3622, 0.4983], ["Al", "4e", 0, 0.6829, 0.25]], "relaxed_in": "r²SCAN", "starting_structure": "a calculated one from the Alexandria database"}, "values": {"mean_charges_e": {"Sc": 1.57, "Pd": -1.94, "Al": 0.75}, "mean_basin_volumes_Å3": {"Sc": 11.9, "Pd": 26.3, "Al": 14.8}}, "ground_state": {"method": "r²SCAN", "program": "our DFT code", "energy_above_hull_meV_per_atom": 55, "magnetic_order": "none"}, "run_times": {"this_property": ["Our DFT code, r²SCAN single point with Bader charges (10 atoms, 480 k-points): 8 s on 16 vCPUs (AMD EPYC)."]}}